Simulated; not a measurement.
{"formula": "LaEuTe2", "space_group": "R-3m", "property": "magnetic ground state among collinear orders", "method": {"name": "r²SCAN+rVV10", "program": "dft", "known_error": "On compounds whose moments are Eu's in our tests, it told rightly whether a magnet has a net moment or is an antiferromagnet in 40 of 65, gave a net moment to 25 of the 51 antiferromagnets, and gave moments to all 6 that have no magnetic order. Its competing phases and elements may have used any of our builds. Put on one zero, their energies agreed within 0.13 meV per atom in nine of ten, but about one magnetic run in fifty ended in another state."}, "notes": ["The moments are spins alone, and a site's is that within a sphere whose radius is about 0.4 of its atom's shortest bond.", "The values with spin–orbit coupling rest on a further run, with no atom moved and the spins started along c. All the others leave it out.", "r²SCAN puts Eu's filled 4f levels too high, which narrows the gap of a compound of divalent Eu or closes it, and its volume can be 5% too small."], "caution": "Some of these results are doubtful; see the notes after them.", "values": {"magnetic_order": "antiferromagnetic", "kind_of_order_is_decided_in_this_method": false, "net_moment_μB_per_formula_unit": 0.0, "site_moments_μB": {"Eu": [6.88, -6.88]}, "with_spin_orbit": {"sizes_of_spin_moments_μB": {"Eu": 6.85}}, "without_it_on_the_same_k_points": {"sizes_of_spin_moments_μB": {"Eu": 6.88}}, "list_of_orders": [{"order": "parallel spins", "energy_meV_per_magnetic_atom": 0}, {"order": "the ground state's order (spins opposed in none of the Eu–Eu pairs at 4.56 Å and all at 7.96 Å)", "energy_meV_per_magnetic_atom": 2.0}, {"order": "spins opposed in 2/3 of the Eu–Eu pairs at 4.56 Å and 1/3 at 7.96 Å", "energy_meV_per_magnetic_atom": 7.0}, {"order": "spins opposed in 2/3 of the Eu–Eu pairs at 4.56 Å and 2/3 at 7.96 Å", "energy_meV_per_magnetic_atom": 8.8}]}, "structure": {"cell": {"a": 4.556, "c": 22.546}, "sites": [["La", "3a", 0, 0, 0], ["Eu", "3b", 0, 0, 0.5], ["Te", "6c", 0, 0, 0.2491]], "relaxed_in": "r²SCAN+rVV10", "starting_structure": "a calculated one from the Alexandria database"}, "ground_state": {"method": "r²SCAN+rVV10", "program": "dft", "energy_above_hull_meV_per_atom": 9}, "notes_on_the_results": {"notes": ["By their coarse meshes of k-points, the list's energies can be several meV off.", "The magnetic order is undecided, since the lowest states are too close to rank with confidence. One of them has a net moment of 7.0 μB per formula unit, and the values are for another. Spins are parallel out to 7.89 Å, and opposed in all of the Eu–Eu pairs at 7.96 Å and in none at 9.11 Å. The spins form alternating (001) layers, 7.5 Å apart.", "This is the lowest state found from eight collinear starts. The list's distances and energies, per Eu, are from rougher runs with fewer k-points, on the structure relaxed from parallel spins. With the full k-points, and relaxed only where that promised a gain, this state lies 3.6 meV per Eu below parallel spins. Relaxing this order promised next to no gain, so its structure is the one to which the parallel start relaxed.", "r²SCAN+rVV10 can choose the wrong magnetic order in a metal."]}}